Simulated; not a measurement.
{"formula": "BPN3H9", "space_group": "P2_1/c", "property": "band gap", "method": {"name": "HSE06, without phonons or spin–orbit coupling, but for the values that name the coupling", "program": "dft", "known_error": "In our tests on crystals of molecules or rare-gas atoms, HSE06's gap was 2 to 4.6 eV narrower than our G₀W₀'s and 3.8 narrower than one measured band gap, though 0.3 above one edge of absorption."}, "notes": ["Coordinates of k are in the reciprocal axes of the conventional cell."], "structure": {"cell": {"a": 9.066, "b": 9.203, "c": 5.987, "beta": 100.39}, "sites": [["B", "4e", 0.2297, 0.0369, 0.0546], ["P", "4e", 0.2453, 0.5489, 0.8456], ["N", "4e", 0.0891, 0.6395, 0.8572], ["N", "4e", 0.2971, 0.083, 0.5333], ["N", "4e", 0.3717, 0.6737, 0.9492], ["H", "4e", -0.0076, 0.5956, 0.7724], ["H", "4e", 0.0785, 0.6908, 1.0037], ["H", "4e", 0.1425, 0.1376, 0.0565], ["H", "4e", 0.18, 0.5524, 0.412], ["H", "4e", 0.2522, 0.1828, 0.4936], ["H", "4e", 0.3015, 0.0593, 0.7004], ["H", "4e", 0.3547, 0.0792, 0.0397], ["H", "4e", 0.359, 0.7325, 0.3584], ["H", "4e", 0.4802, 0.6388, 0.9645]], "relaxed_in": "r²SCAN+rVV10", "starting_structure": "a measured one from the Crystallography Open Database"}, "values": {"band_gap_eV": 6.62, "gap_type": "direct", "valence_top_at": "Γ", "conduction_bottom_at": "Γ", "least_direct_gap_eV": 6.62, "band_gap_with_spin_orbit_eV": 6.62}, "ground_state": {"method": "r²SCAN+rVV10", "program": "dft", "energy_above_hull_meV_per_atom": 88, "band_gap_eV": 5.58, "magnetic_order": "none"}, "notes_on_the_results": {"notes": ["The valence bands are as high at a point near k = (0.29, 0.06, −0.03), to within 0.01 eV.", "Spin–orbit coupling doesn't change the gap in r²SCAN on this structure, and so is taken not to change HSE06's.", "The remaining notes are on the crystal's structure and ground state.", "Its volume ends 10% smaller than in the measured structure from which it began. The calculation leaves out thermal and zero-point expansion."]}, "run_times": {"this_property": ["HSE06 single point with band energies (56 atoms, 12 k-points, bands at 7 k-points): 18 s on 16 vCPUs (AMD EPYC).", "r²SCAN single point, 2 runs (56 atoms): 7 s (24 k-points) and 9 s (84 k-points) on 16 vCPUs (AMD EPYC).", "r²SCAN single point with band energies, 2 runs (56 atoms, 24 k-points): 8 s (bands at 15 k-points) and 20 s (bands at 75 k-points) on 16 vCPUs (AMD EPYC).", "r²SCAN+SOC single point with band energies (56 atoms, 24 k-points, with a search for the band edges over many further k-points): 19 s on 16 vCPUs (AMD EPYC).", "Together these used 22 vCPU-minutes.", "Of these, the runs added for a study of the band edges with spin–orbit coupling (methods run: r²SCAN, r²SCAN+SOC) used 17 vCPU-minutes.", "A calculation may also rest on runs that weren't added for it."]}}